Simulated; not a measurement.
{"formula": "TiPt3", "space_group": "P6_3/mmc", "property": "Bader charges", "method": {"name": "r²SCAN, with Bader's analysis of the density", "program": "our DFT code", "known_error": "In our tests on over 100 crystals, our DFT code's and VASP's mean charges of an element differed by 0.01 e in the median, and by about 0.3 e at most, in perchlorates, where our DFT code's match a calculation with all the electrons."}, "notes": ["A Bader charge is not an oxidation state: in a salt it's usually smaller, and in an alloy it also counts how the atoms share the space.", "Our own script averages the atoms' charges, and gives any maximum of the density on a bond between two like atoms of a non-metal or metalloid to those atoms.", "Electrons between the atoms, as in an electride, count as an atom's unless the density has a maximum there.", "The values leave out spin–orbit coupling."], "structure": {"cell": {"a": 5.551, "c": 9.039}, "sites": [["Ti", "2a", 0, 0, 0], ["Ti", "2c", "1/3", "2/3", 0.25], ["Pt", "6g", 0.5, 0, 0], ["Pt", "6h", 0.8332, 0.6664, 0.25]], "relaxed_in": "r²SCAN", "starting_structure": "a calculated one from the Materials Project"}, "values": {"mean_charges_e": {"Ti": 1.71, "Pt": -0.57}, "mean_basin_volumes_Å3": {"Ti": 8.8, "Pt": 17.2}}, "ground_state": {"method": "r²SCAN", "program": "our DFT code", "energy_above_hull_meV_per_atom": 0, "magnetic_order": "none"}, "run_times": {"this_property": ["Our DFT code, r²SCAN single point with Bader charges (16 atoms, 486 k-points): 30 s on 4 vCPUs (AMD EPYC)."]}}